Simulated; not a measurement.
{"formula": "BaCa4Si3", "space_group": "P4/mmm", "property": "optical response and colour of a metal", "method": {"name": "r²SCAN", "program": "dft", "known_error": "In our tests on 21 metals, its reflectance near 633 nm missed the measured one by 4 percentage points in the median, but by 19 to 28 in copper, TiN and AuAl₂, and in an earlier test by 38 in VN."}, "notes": ["The spectrum is that of independent particles, without local fields or spin–orbit coupling. The free electrons' damping isn't calculated, but taken as 0.1 eV. The transitions between bands are smeared by 0.1 eV, and their lifetimes, which would smooth peaks and dips, are left out.", "A reflectance is a flat surface's at normal incidence, and the colour is that of its mirror reflection in daylight. They and ε are means over polarisations. The film is free-standing and has that mean ε, and the sunlight is AM1.5G. The sphere is far smaller than the wavelength, and a value for a range is a mean over photon energy.", "The lowest plasmon is taken as the first energy at which ε₁ rises through zero with an ε₂ under 2, or under 5 if that zero is sharp. The strongest peak of energy loss can lie far higher. Over 8 eV ε₁ often grazes zero, so the plasmon can be many eV wide, and another zero could have counted. Its energy hasn't been tested against measurement."], "values": {"unscreened_plasma_energy_of_free_electrons_eV": 1.53, "least_unscreened_plasma_energy_over_polarisations_eV": 0.9, "polarisation_of_plasmon_and_onset": "across c", "lowest_plasmon_eV": 11.8, "interband_onset_eV": null, "reflectance_percent": {"450 nm": 45, "550 nm": 39, "633 nm": 35, "650 nm": 35}, "permittivity_at_633_nm": {"ε1": 11, "ε2": 7.9}, "interband_ε2": {"0.5 eV": 7.9, "0.75 eV": 8.9, "1 eV": 7.2, "1.25 eV": 5.2, "1.5 eV": 6.0, "2 eV": 8.2, "3 eV": 11, "5 eV": 6.6}, "colour_CIELAB": {"L*": 69, "a*": 0, "b*": -6, "C*": 6}, "sunlight_absorbed_by_an_opaque_piece_percent": 64, "daylight_through_a_10_nm_film_percent": 34, "width_of_hyperbolic_range_eV": 0.0, "absorption_of_a_small_sphere_in_water_um2_per_um3": {"400 to 700 nm": 13, "700 to 1350 nm": 4.2}, "mean_interband_ε2_from_800_to_2500_nm": 6.8}, "structure": {"cell": {"a": 5.022, "c": 9.575}, "sites": [["Ba", "1a", 0, 0, 0], ["Ca", "4i", 0, 0.5, 0.3144], ["Si", "1b", 0, 0, 0.5], ["Si", "2h", 0.5, 0.5, 0.1268]], "relaxed_in": "r²SCAN", "starting_structure": "a guess, made by putting other elements into another crystal's structure, and relaxing or resizing it with learned potentials"}, "ground_state": {"method": "r²SCAN", "program": "dft", "energy_above_hull_meV_per_atom": 87, "magnetic_order": "none"}, "notes_on_the_results": {"notes": ["The free electrons' plasma energy is 1.53 eV (1.8 across c and 0.9 along c). The plasmon is given for light polarised across c, where the crystal conducts best. That polarisation's ε₁ first rises through zero at 0.42 eV, but with an ε₂ of 12 that is too damped to count as a plasmon. The lowest zero that is sharp, or has little loss, is the plasmon at 11.80 eV.", "Up to 8 eV, the mean ε₂ of the transitions between bands has local peaks of 15 at 2.6 eV and 3.0 at 7.2 eV. For light polarised across c, the ε₂ of the transitions between bands is already over 1 at 0.3 eV, the lowest energy that is looked at, so no onset is given. A clear window, in which it stays under 1 just above the plasmon, is looked for only where the plasmon lies under 5 eV.", "At 633 nm, depending on the polarisation, it reflects 33% across c and 39% along c, a contrast of 6 points.", "The absorption of a small sphere of it in water has no strong, clear peak between 0.5 and 5 eV, but rises to 75 μm² per μm³ by 5 eV. The sphere's plasmon needs ε₁ near −3.5 and a small ε₂.", "From 2.68 eV to 3.79 eV, ε₁ is negative for one polarisation and positive for another, and that is the widest of several such stretches. But to count as hyperbolic it has to be larger in size than ε₂ in both, and no such range is 0.05 eV wide. Within that stretch it comes nearest at 2.88 eV, where ε is 4.8 + 11i across c and −4.6 + 14i along c."]}, "run_times": {"this_property": ["r²SCAN single point with independent-particle optics (8 atoms, 294 k-points, 147-point k-mesh for the optics, 123 bands, k·p interpolation between the k-points): 52 s on 4 vCPUs (Intel Xeon)."]}}